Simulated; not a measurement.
{"case": "Te in place of As at the interface of In₀.₅Al₀.₅As on In₀.₅Ga₀.₅As(001)", "method": "The results below are calculated by density functional theory, and not measured. Each follows the name of its functional. The learned potential PET-MAD relaxed 72 starting structures. From its lowest and displacements of the best, r²SCAN in our DFT code (PAW, 500 eV, Gaussian smearing of 0.1 eV) relaxed 18 to 0.02 eV/Å on a shifted 3×3 k-mesh, and gave the listed sites' values on 7×7. The cell keeps the clean superlattice's size. HSE06, also in our DFT code, ran on the whole cell at r²SCAN's structures. Its value is its difference from r²SCAN on 2×2, added to r²SCAN's. Taking that on 2×2 with another shift instead moves the energies and shifts that are given by up to 0.02 eV. For 1 of HSE06's sites our DFT code warned that a state with a gap or unpaired electrons might lie lower, which wasn't pursued. Band edges are the bulk crystal's in the same functional, placed in the cell by the potential at its atoms. For the lower density, only each region's lowest site, and any undistorted rival of a distorted one, were relaxed again by r²SCAN in a wider cell, with spin where they had it and values on 4×4. The meshes leave a change of under about 0.03 eV between the densities unresolved. A site has spin only where a moment is given. Nothing has spin–orbit coupling.", "check_against_measurements": "Eight partition energies, of B, P and As between Si or Ge and SiGe and of Be and Zn at junctions on GaAs and InP, were compared with values worked out from measured concentrations, after scaling to the measured alloy where that differed. r²SCAN had the preferred side right in all eight and missed them by 0.05 eV (root mean square), and HSE06 by 0.07 eV, against 0.12 eV for guessing no preference. Arsenic was tested only against Ge, and the values on Si are means over two ordered alloys, of which that with 25% Ge gave P no preference. No measurement tested the segregation energies to the interface itself, the shifts, the offsets, any interstitial, any other dopant or host, or any other sort of junction.", "numerical_checks": "In 13 cases at such junctions, r²SCAN single points in VASP came within 0.02 eV of our DFT code's for one segregation energy each and any shift, and a finer k-mesh moved those by up to 0.02 eV. A longer search found no lower site for that energy. In eight more, with Li, Na, Cu, Br, Tl, Pb, Sc and Cd, r²SCAN in VASP came within 0.03 eV.", "limits": "This is one ordered interface at 0 K, with one dopant atom in each cell. It has no steps, dislocations, vacancies, clusters or second phases, which can dominate a real sample, and nothing tests whether so much of the dopant would dissolve.", "interface": "Calculated figures here are r²SCAN's, unless another method is named. The cell is a coherent (001) superlattice of 29 Å of In₀.₅Ga₀.₅As and 29 Å of In₀.₅Al₀.₅As, in the zinc-blende structure, at r²SCAN's lattice constant of In₀.₅Ga₀.₅As (a = 5.890 Å). The In₀.₅Al₀.₅As is stretched by 0.1% in the plane. The In₀.₅Ga₀.₅As is an ordered stand-in for the random alloy, in which every As has two In and two Ga neighbours. Its cations have the CuAu order, along an axis in the interface's plane. The In₀.₅Al₀.₅As is an ordered stand-in for the random alloy, in which every As has two In and two Al neighbours. Its cations have the CuAu order, along an axis in the interface's plane. The two crystals share a plane of As at each interface, which is counted with the crystal below it. The atoms and the period were relaxed in r²SCAN from the ideal lattice's sites. No intermixed or stepped interface was tried, and there are no dislocations.", "definitions": "The segregation energy is that of the cell with Te on the lowest site found at the interface, less that with it on the lowest found in one side's interior, both in place of As. It is negative where the dopant prefers the interface, which reaches from about 3.7 Å under the boundary to 3.7 Å over it. The boundary is the height at which In₀.₅Ga₀.₅As, below, meets In₀.₅Al₀.₅As. The energies in sites count from that lowest site at the interface. Every cell is neutral and has one dopant, so in an interior too the dopants form a sheet. Its carriers can pass to the other side, 1 to 2 nm away, so that reference isn't a bulk crystal's at a set Fermi level. The shift is the rise that the dopant gives to the bands of In₀.₅Al₀.₅As against those of In₀.₅Ga₀.₅As, from the electrostatic potential at each side's deep atoms, followed along its slope to the boundary. Only one of the cell's two interfaces is doped. An offset is the edge of In₀.₅Al₀.₅As less that of In₀.₅Ga₀.₅As. It wasn't tried in place of In, Ga or Al or as an interstitial, where it may lie lower.", "dopant_density_in_1e14_per_cm2": 1.44, "segregation_energy_eV": {"from the interior of In₀.₅Ga₀.₅As": {"r2SCAN": 0.08, "HSE06": 0.06}, "from the interior of In₀.₅Al₀.₅As": {"r2SCAN": -0.26, "HSE06": -0.21}}, "band_offset_shift_eV": {"r2SCAN": null, "HSE06": null}, "lowest_site_at_the_interface": {"relaxed_in": "r2SCAN", "place": "the third atomic layer of In₀.₅Ga₀.₅As", "sort": "in place of As", "height_over_the_boundary_A": -2.9, "neighbours": "2 Ga at 2.73 to 2.74 Å and 2 In at 2.85 Å", "replaces_atom": 69}, "partition_energy_eV": {"inside In₀.₅Al₀.₅As less inside In₀.₅Ga₀.₅As": {"r2SCAN": 0.34, "HSE06": 0.27}}, "band_offsets_eV": {"r2SCAN": {"clean": {"valence": -0.21, "conduction": 0.67}}, "HSE06": {"clean": {"valence": -0.21, "conduction": 0.61}}}, "at_a_lower_density_in_r2SCAN": {"dopant_density_in_1e14_per_cm2": 0.72, "segregation_energy_eV": {"from the interior of In₀.₅Ga₀.₅As": 0.07, "from the interior of In₀.₅Al₀.₅As": -0.26}, "band_offset_shift_eV": null, "neighbours_at_the_interface": "2 Ga at 2.73 to 2.74 Å and 2 In at 2.84 to 2.85 Å"}, "sites": [{"relaxed_in": "r2SCAN", "place": "the interior of In₀.₅Ga₀.₅As", "sort": "in place of As", "height_over_the_boundary_A": -14.7, "neighbours": "2 Ga at 2.73 to 2.74 Å and 2 In at 2.84 to 2.85 Å", "replaces_atom": 37, "counts_as_the_interface": false, "energy_eV": {"r2SCAN": -0.08, "HSE06": -0.06}}, {"relaxed_in": "r2SCAN", "place": "the seventh atomic layer of In₀.₅Ga₀.₅As", "sort": "in place of As", "height_over_the_boundary_A": -8.8, "neighbours": "2 Ga at 2.73 to 2.74 Å and 2 In at 2.84 Å", "replaces_atom": 53, "counts_as_the_interface": false, "energy_eV": {"r2SCAN": -0.07}}, {"relaxed_in": "r2SCAN", "place": "the third atomic layer of In₀.₅Ga₀.₅As", "sort": "in place of As", "height_over_the_boundary_A": -2.9, "neighbours": "2 Ga at 2.73 to 2.74 Å and 2 In at 2.85 Å", "replaces_atom": 69, "counts_as_the_interface": true, "energy_eV": {"r2SCAN": 0.0, "HSE06": 0.0}, "band_offset_shift_eV": {"r2SCAN": null, "HSE06": null}}, {"relaxed_in": "r2SCAN", "place": "the first atomic layer of In₀.₅Ga₀.₅As", "sort": "in place of As", "height_over_the_boundary_A": 0.0, "neighbours": "1 Al at 2.70 Å, 1 Ga at 2.76 Å and 2 In at 2.86 Å", "replaces_atom": 77, "counts_as_the_interface": true, "energy_eV": {"r2SCAN": 0.09, "HSE06": 0.06}, "band_offset_shift_eV": {"r2SCAN": null, "HSE06": null}}, {"relaxed_in": "r2SCAN", "place": "the second atomic layer of In₀.₅Al₀.₅As", "sort": "in place of As", "height_over_the_boundary_A": 2.9, "neighbours": "2 Al at 2.72 to 2.73 Å and 2 In at 2.87 to 2.88 Å", "replaces_atom": 85, "counts_as_the_interface": true, "energy_eV": {"r2SCAN": 0.2}, "band_offset_shift_eV": {"r2SCAN": null}}, {"relaxed_in": "r2SCAN", "place": "the interior of In₀.₅Al₀.₅As", "sort": "in place of As", "height_over_the_boundary_A": 14.7, "neighbours": "2 Al at 2.72 to 2.73 Å and 2 In at 2.89 to 2.90 Å", "replaces_atom": 117, "counts_as_the_interface": false, "energy_eV": {"r2SCAN": 0.26, "HSE06": 0.21}}], "change_in_an_electrons_potential_energy": {"about": "In r²SCAN, with the dopant on that lowest site: the median over the other atoms in slices of 4 Å, against the deep atoms of In₀.₅Ga₀.₅As.", "height_over_the_boundary_A": [-26, -22, -18, -14, -10, -6, -2, 1, 6, 10, 14, 18, 22, 26, 29], "eV": [0.05, 0.06, 0.05, 0.01, -0.08, -0.32, -0.45, -0.36, -0.26, -0.18, -0.13, -0.09, -0.04, 0.01, 0.03]}, "why_null": ["For r²SCAN's shift, HSE06's shift, the lower density's shift and a shift in sites: the doped cell has a partly filled band or bent bands, so that the shift depends on where it's read."], "structures": {"about": "Cartesian positions in Å, both relaxed in r²SCAN. The doped one has the lowest site at the interface, and began from PET-MAD's relaxed structure. Atoms count from 1.", "cell": [[8.3297, 0.0, 0.0], [0.0, 8.3297, 0.0], [0.0, 0.0, 58.8056]], "boundary_z": 28.64, "clean": ["In -0.001 0.000 0.704", "In 4.164 4.165 0.704", "Ga 4.164 0.000 0.711", "Ga -0.001 4.165 0.711", "As 2.163 -0.084 2.178", "As 6.328 4.081 2.178", "As 6.165 0.085 2.178", "As 2.000 4.249 2.178", "In 2.082 2.082 3.646", "In 6.247 6.247 3.646", "Ga 2.082 6.247 3.648", "Ga 6.247 2.082 3.648", "As 4.247 1.999 5.118", "As 0.082 6.164 5.118", "As 4.082 6.330 5.118", "As -0.083 2.166 5.118", "In -0.001 0.000 6.588", "In 4.164 4.165 6.588", "Ga 4.164 0.000 6.588", "Ga -0.001 4.165 6.588", "As 2.165 -0.083 8.059", "As 6.330 4.082 8.059", "As 6.164 0.083 8.059", "As 1.999 4.248 8.059", "In 2.082 2.082 9.529", "In 6.247 6.247 9.529", "Ga 2.082 6.247 9.529", "Ga 6.247 2.082 9.529", "As 4.247 1.999 11.000", "As 0.082 6.164 11.000", "As 4.081 6.330 11.000", "As -0.084 2.165 11.000", "In 0.000 0.000 12.470", "In 4.164 4.165 12.470", "Ga 4.164 0.000 12.470", "Ga -0.001 4.165 12.470", "As 2.165 -0.083 13.941", "As 6.330 4.082 13.941", "As 6.164 0.083 13.941", "As 1.999 4.248 13.941", "In 2.082 2.082 15.411", "In 6.247 6.247 15.411", "Ga 2.082 6.247 15.411", "Ga 6.247 2.082 15.411", "As 4.247 1.999 16.882", "As 0.082 6.164 16.882", "As 4.081 6.330 16.882", "As -0.084 2.165 16.882", "In -0.001 0.000 18.353", "In 4.164 4.165 18.353", "Ga 4.164 0.000 18.352", "Ga -0.001 4.165 18.352", "As 2.165 -0.083 19.823", "As 6.330 4.082 19.823", "As 6.164 0.083 19.823", "As 1.999 4.248 19.823", "In 2.082 2.083 21.294", "In 6.247 6.247 21.294", "Ga 2.082 6.247 21.293", "Ga 6.247 2.082 21.293", "As 4.248 2.000 22.764", "As 0.083 6.165 22.764", "As 4.081 6.330 22.764", "As -0.084 2.165 22.764", "In -0.001 0.000 24.235", "In 4.164 4.165 24.235", "Ga 4.164 0.000 24.233", "Ga -0.001 4.165 24.233", "As 2.166 -0.081 25.704", "As 6.331 4.083 25.704", "As 6.162 0.082 25.704", "As 1.997 4.246 25.704", "In 2.082 2.083 27.178", "In 6.247 6.247 27.178", "Ga 2.082 6.247 27.171", "Ga 6.247 2.082 27.170", "As 4.251 1.997 28.646", "As 0.086 6.162 28.646", "As 4.077 6.333 28.646", "As -0.088 2.168 28.646", "In -0.001 0.000 30.116", "In 4.164 4.165 30.116", "Al 4.164 0.000 30.113", "Al -0.001 4.165 30.113", "As 2.172 -0.088 31.584", "As 6.337 4.077 31.584", "As 6.156 0.088 31.584", "As 1.992 4.253 31.585", "In 2.082 2.082 33.056", "In 6.247 6.247 33.056", "Al 2.082 6.247 33.054", "Al 6.247 2.082 33.054", "As 4.254 1.994 34.525", "As 0.089 6.158 34.525", "As 4.074 6.337 34.525", "As -0.091 2.172 34.525", "In -0.001 0.000 35.995", "In 4.164 4.165 35.995", "Al 4.164 0.000 35.994", "Al -0.001 4.165 35.994", "As 2.171 -0.089 37.464", "As 6.336 4.076 37.464", "As 6.157 0.089 37.465", "As 1.992 4.254 37.465", "In 2.082 2.083 38.934", "In 6.247 6.247 38.934", "Al 2.082 6.248 38.934", "Al 6.247 2.083 38.934", "As 4.254 1.994 40.404", "As 0.089 6.158 40.404", "As 4.075 6.337 40.404", "As -0.090 2.172 40.404", "In -0.001 0.000 41.874", "In 4.164 4.165 41.874", "Al 4.164 0.000 41.874", "Al -0.001 4.165 41.874", "As 2.171 -0.089 43.344", "As 6.336 4.076 43.344", "As 6.157 0.090 43.344", "As 1.993 4.254 43.344", "In 2.082 2.083 44.813", "In 6.247 6.248 44.813", "Al 2.082 6.248 44.814", "Al 6.247 2.083 44.814", "As 4.253 1.993 46.283", "As 0.089 6.158 46.283", "As 4.075 6.337 46.283", "As -0.090 2.172 46.283", "In -0.001 0.000 47.753", "In 4.164 4.165 47.753", "Al 4.164 0.000 47.753", "Al -0.001 4.165 47.753", "As 2.171 -0.089 49.223", "As 6.336 4.076 49.223", "As 6.158 0.090 49.223", "As 1.993 4.255 49.223", "In 2.082 2.083 50.692", "In 6.247 6.248 50.692", "Al 2.082 6.248 50.693", "Al 6.247 2.083 50.693", "As 4.253 1.993 52.163", "As 0.088 6.158 52.163", "As 4.075 6.337 52.163", "As -0.090 2.172 52.163", "In -0.001 0.000 53.631", "In 4.164 4.165 53.631", "Al 4.164 0.000 53.634", "Al -0.001 4.165 53.634", "As 2.170 -0.090 55.103", "As 6.334 4.075 55.103", "As 6.159 0.090 55.103", "As 1.994 4.255 55.103", "In 2.082 2.083 56.571", "In 6.247 6.248 56.571", "Al 2.082 6.248 56.575", "Al 6.247 2.083 56.575", "As 4.250 1.996 58.042", "As 0.085 6.160 58.042", "As 4.079 6.334 58.042", "As -0.086 2.170 58.042"], "doped": ["In -0.003 0.016 0.677", "In 4.162 4.181 0.677", "Ga 4.162 0.016 0.684", "Ga -0.002 4.181 0.684", "As 2.162 -0.070 2.144", "As 6.327 4.096 2.144", "As 6.163 0.099 2.144", "As 1.998 4.264 2.144", "In 2.079 2.097 3.609", "In 6.245 6.262 3.609", "Ga 2.079 6.262 3.610", "Ga 6.244 2.097 3.609", "As 4.246 2.014 5.072", "As 0.081 6.179 5.073", "As 4.079 6.345 5.073", "As -0.086 2.180 5.073", "In -0.003 0.015 6.540", "In 4.162 4.179 6.539", "Ga 4.162 0.015 6.538", "Ga -0.003 4.179 6.538", "As 2.164 -0.068 8.003", "As 6.328 4.097 8.003", "As 6.160 0.097 8.003", "As 1.996 4.261 8.002", "In 2.080 2.097 9.471", "In 6.244 6.262 9.470", "Ga 2.080 6.261 9.466", "Ga 6.244 2.097 9.467", "As 4.247 2.016 10.934", "As 0.082 6.180 10.932", "As 4.077 6.343 10.932", "As -0.088 2.179 10.933", "In -0.004 0.014 12.400", "In 4.163 4.180 12.403", "Ga 4.162 0.014 12.395", "Ga -0.001 4.180 12.396", "As 2.165 -0.065 13.862", "As 6.332 4.101 13.866", "As 6.158 0.095 13.864", "As 1.995 4.261 13.866", "In 2.082 2.096 15.334", "In 6.246 6.264 15.337", "Ga 2.082 6.266 15.323", "Ga 6.247 2.097 15.324", "As 4.253 2.018 16.798", "As 0.089 6.190 16.799", "As 4.074 6.348 16.799", "As -0.087 2.176 16.798", "In 0.004 0.019 18.276", "In 4.152 4.183 18.261", "Ga 4.175 0.018 18.262", "Ga 0.007 4.183 18.247", "As 2.178 -0.060 19.744", "As 6.334 4.115 19.712", "As 6.166 0.100 19.750", "As 1.991 4.260 19.743", "In 2.090 2.097 21.213", "In 6.262 6.254 21.206", "Ga 2.092 6.267 21.200", "Ga 6.261 2.128 21.175", "As 4.274 2.069 22.676", "As 0.097 6.158 22.699", "As 4.094 6.326 22.692", "As -0.086 2.226 22.683", "In -0.173 0.027 24.057", "In 4.189 4.191 24.216", "Ga 4.344 0.033 24.047", "Ga -0.015 4.185 24.211", "Te 2.158 -0.048 25.697", "As 6.337 4.092 25.706", "As 6.156 0.105 25.723", "As 2.002 4.280 25.683", "In 2.075 2.275 27.336", "In 6.242 6.247 27.179", "Ga 2.072 6.106 27.346", "Ga 6.247 2.114 27.197", "As 4.267 2.006 28.713", "As 0.034 6.160 28.728", "As 4.112 6.344 28.716", "As -0.117 2.196 28.727", "In 0.000 0.014 30.187", "In 4.175 4.174 30.200", "Al 4.159 0.012 30.188", "Al -0.022 4.178 30.210", "As 2.169 -0.079 31.651", "As 6.329 4.090 31.680", "As 6.154 0.113 31.650", "As 1.989 4.275 31.649", "In 2.077 2.100 33.117", "In 6.242 6.275 33.129", "Al 2.079 6.261 33.127", "Al 6.239 2.094 33.137", "As 4.243 2.008 34.590", "As 0.086 6.177 34.589", "As 4.071 6.357 34.590", "As -0.091 2.187 34.588", "In -0.001 0.018 36.060", "In 4.160 4.182 36.055", "Al 4.159 0.018 36.059", "Al -0.004 4.182 36.054", "As 2.169 -0.071 37.523", "As 6.333 4.093 37.516", "As 6.154 0.108 37.518", "As 1.988 4.273 37.518", "In 2.079 2.102 38.987", "In 6.244 6.265 38.984", "Al 2.079 6.265 38.986", "Al 6.244 2.101 38.985", "As 4.252 2.012 40.448", "As 0.086 6.176 40.448", "As 4.073 6.354 40.447", "As -0.093 2.190 40.448", "In -0.003 0.018 41.914", "In 4.163 4.183 41.916", "Al 4.162 0.018 41.912", "Al -0.003 4.183 41.914", "As 2.170 -0.071 43.376", "As 6.335 4.094 43.377", "As 6.155 0.107 43.376", "As 1.990 4.272 43.376", "In 2.080 2.100 44.843", "In 6.245 6.266 44.844", "Al 2.080 6.266 44.841", "Al 6.245 2.100 44.842", "As 4.252 2.011 46.305", "As 0.088 6.176 46.305", "As 4.073 6.354 46.305", "As -0.092 2.189 46.305", "In -0.002 0.018 47.772", "In 4.163 4.183 47.771", "Al 4.163 0.018 47.770", "Al -0.002 4.183 47.770", "As 2.170 -0.072 49.234", "As 6.335 4.093 49.233", "As 6.156 0.106 49.234", "As 1.991 4.271 49.233", "In 2.080 2.100 50.700", "In 6.245 6.264 50.700", "Al 2.080 6.265 50.699", "Al 6.245 2.100 50.699", "As 4.252 2.010 52.162", "As 0.087 6.175 52.162", "As 4.073 6.354 52.162", "As -0.091 2.189 52.162", "In -0.003 0.017 53.628", "In 4.163 4.182 53.628", "Al 4.162 0.017 53.628", "Al -0.002 4.182 53.629", "As 2.168 -0.073 55.091", "As 6.333 4.091 55.091", "As 6.157 0.106 55.091", "As 1.992 4.271 55.091", "In 2.080 2.099 56.556", "In 6.245 6.263 56.556", "Al 2.080 6.264 56.558", "Al 6.244 2.099 56.558", "As 4.248 2.011 58.019", "As 0.084 6.176 58.019", "As 4.076 6.350 58.019", "As -0.089 2.185 58.019"]}, "run_times": ["r²SCAN relaxation in our DFT code, 19 runs (160 atoms): 386 to 1,156 s each on 16 vCPUs (AMD EPYC, Intel Xeon).", "search of the dopant's sites with the learned potential PET-MAD (160 atoms): 218 s on 16 vCPUs (AMD EPYC).", "r²SCAN single point in our DFT code, 13 runs (160 atoms): 252 to 465 s each on 32 vCPUs (AMD EPYC).", "HSE06 single point in our DFT code, 10 runs (160 atoms): 187 to 280 s each on 32 vCPUs (AMD EPYC).", "r²SCAN single point in our DFT code, 10 runs (160 atoms): 101 to 130 s each on 16 vCPUs (AMD EPYC).", "r²SCAN relaxation in our DFT code, 4 runs (320 atoms): 137 to 447 s each on 32 vCPUs (AMD EPYC).", "r²SCAN single point in our DFT code, 4 runs (320 atoms): 244 to 1,338 s each on 60 vCPUs (Intel Xeon).", "r²SCAN band edges of a bulk crystal in our DFT code, 4 runs (8 atoms): 7 to 19 s each on 16 vCPUs (AMD EPYC).", "HSE06 band edges of a bulk crystal in our DFT code, 2 runs (8 atoms): 29 to 33 s each on 16 vCPUs (AMD EPYC)."]}